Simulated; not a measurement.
{"formula": "ZrTi2Pt4Sb4", "space_group": "I-42m", "property": "piezoelectric response", "method": {"name": "r²SCAN, from the Berry phases and stresses of strained cells, the Born charges and the vibrations at Γ, at 0 K", "program": "dft", "known_error": "In our tests of r²SCAN on three crystals like wurtzite, d₃₃ was 2 to 20% from the measured one, and a soft crystal's coefficients, or those whose electrons' and atoms' parts largely cancel, can be much further off."}, "notes": ["The coefficients are the independent ones of one domain, in Voigt's notation, with x along a and y in the plane of a and b. e is for a held strain, and d for a free crystal. Both change sign in the inverted crystal.", "The values leave out spin–orbit coupling.", "The remaining notes are on the crystal's structure and ground state.", "With spin–orbit coupling a gap in r²SCAN is usually too narrow, so it needn't be nearer the real one than the gap without."], "caution": "The crystal's structure or ground state is in some doubt; see the notes after the results.", "values": {"largest_longitudinal_e_C_per_m2": 0.23, "largest_longitudinal_d_pC_per_N": 1.9, "largest_shear_d_pC_per_N": 3.7, "size_of_hydrostatic_d_pC_per_N": 0.0, "largest_longitudinal_g_mV_m_per_N": 10.3, "largest_thickness_coupling_k2_percent": 0.1, "largest_shear_thickness_coupling_k2_percent": 0.4, "largest_clamped_film_e31f_C_per_m2": 0.23, "largest_harvesting_figure_GPa": 0.28, "e_C_per_m2": {"e14": -0.21, "e36": -0.17}, "d_pC_per_N": {"d14": -3.7, "d36": -2.5}, "elastic_constants_GPa": {"C11": 185, "C12": 106, "C13": 103, "C33": 174, "C44": 58.0, "C66": 66.7}}, "structure": {"cell": {"a": 6.278, "c": 12.281}, "sites": [["Zr", "2a", 0, 0, 0], ["Ti", "4d", 0, 0.5, 0.25], ["Pt", "8i", 0.2372, 0.2372, 0.1345], ["Sb", "4c", 0, 0.5, 0], ["Sb", "4e", 0, 0, 0.266]], "relaxed_in": "r²SCAN", "starting_structure": "a calculated one from the Open Quantum Materials Database"}, "ground_state": {"method": "r²SCAN", "program": "dft", "energy_above_hull_meV_per_atom": 11, "magnetic_order": "none"}, "notes_on_the_results": {"notes": ["The longitudinal e is largest in size along (x, y, z) = (0.58, 0.58, 0.58), at −0.23 C/m². Of that, −0.09 comes from the electrons with the atoms held, and −0.14 from the atoms' shifts, to which the vibration at 191 cm⁻¹ (59% Sb and 28% Pt, by kinetic energy) gives −0.25.", "A plate's most nearly longitudinal thickness vibration has a coupling k² of up to 0.1%, with the plate's normal along (x, y, z) = (0.57, 0.57, 0.59). Along it, the static permittivity with the cell held is 20.8, and the stiffness against stretching is 211 GPa. A shear thickness vibration's k² is up to 0.4%, with the normal along the lattice's [110]. Its motion is along (x, y, z) = (0.00, 0.00, 1.00), with an e of 0.21 C/m² in size and a stiffness at zero field of 58.0 GPa. The static permittivity along that normal is 21.2.", "In a film that its substrate holds in the plane, the transverse coefficient e₃₁,f, which is the charge on its faces for a stretch in the plane, is up to 0.23 C/m² in size, with the film's normal along (x, y, z) = (0.58, 0.58, 0.57). With that normal, e₃₁,f is +0.23 C/m² for a stretch along (x, y, z) = (−0.40, −0.40, 0.82), against +0.20 for one across that. Of the +0.23, +0.09 comes from the electrons with the atoms held, and +0.14 from the atoms' shifts, to which the vibration at 191 cm⁻¹ (59% Sb and 28% Pt, by kinetic energy) gives +0.34. The harvesting figure e₃₁,f²/ε is up to 0.28 GPa, with the normal along (x, y, z) = (0.54, 0.63, 0.56), where the film's relative permittivity is 20.9.", "In size, the largest longitudinal d is 1.9 pC/N, along (x, y, z) = (0.58, 0.58, 0.58). The largest voltage coefficient g of a plate with electrodes on its faces, which is d over the free crystal's permittivity, both along its normal, is 10.3 mV m/N, along (x, y, z) = (0.57, 0.57, 0.58). The largest shear coefficient of any cut is 3.7 pC/N in size, with the field along a, and the shear in the plane normal to the field. The crystal isn't polar, so an equal pressure on all sides gives no polarisation.", "The remaining notes are on the crystal's structure and ground state.", "Without spin–orbit coupling, a narrow gap in r²SCAN of a compound of Sb, Te, Hg or Tl can be too wide as well as too narrow."]}, "run_times": {"this_property": ["r²SCAN DFPT Γ-point phonons, permittivity and Born charges with their ground state (11 atoms, 5×5×5 k-mesh, further k-points of its own for the field's response): 55 s on 16 vCPUs (AMD EPYC).", "r²SCAN single point with Berry-phase polarisation, 5 runs (11 atoms, 6×6×6 k-mesh): 31 to 66 s each on 4 vCPUs (AMD EPYC), summing to 4.1 min.", "Together these used 31 vCPU-minutes."]}}